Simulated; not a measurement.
{"formula": "K4NaCe3O8", "space_group": "R-3m", "property": "plasma frequency and Fermi velocity", "method": {"name": "r²SCAN+U (U = 1 eV on Ce)", "program": "The DFT code and BoltzTraP2 26.3.1", "known_error": "In our tests on 28 metals, its plasma frequencies missed the measured ones by 13% in the median and were mostly too high, most of all in the magnets Fe and FeSn, at 1.7 and 2.6 times the measured."}, "notes": ["BoltzTraP2 interpolated the bands from 231 irreducible k-points. The sums over the Fermi surface are at 300 K, without spin–orbit coupling. The plasma frequency is Drude's, unscreened. All electrons are taken to have one mean free path λ, which isn't calculated. Correlations that make electrons heavier are left out.", "These figures depend on the U, and this method can leave a real Mott insulator metallic.", "These are the figures of the magnetic order that is given, and can change much with that order.", "Where Ce's 4f states lie at the Fermi level, their correlation can make the real velocity and plasma frequency far lower.", "The remaining notes are on the crystal's structure and ground state.", "r²SCAN+U can choose the wrong magnetic order, or give one to a crystal that really has none."], "caution": "Some of these results are doubtful; see the notes after them.", "structure": {"cell": {"a": 7.13, "c": 18.503}, "sites": [["K", "3a", 0, 0, 0], ["K", "9e", 0.5, 0, 0], ["Na", "3b", 0, 0, 0.5], ["Ce", "9d", 0.5, 0, 0.5], ["O", "6c", 0, 0, 0.2321], ["O", "18h", 0.1527, 0.8473, 0.104]], "relaxed_in": "r²SCAN+U (U = 1 eV on Ce)", "starting_structure": "a calculated one from the Alexandria database"}, "values": {"plasma_frequency_eV": 0.26, "rms_fermi_velocity_1e5_m_per_s": 0.25, "resistivity_times_mean_free_path_1e-16_ohm_m2": 200, "lowest_plasma_frequency_eV": 0.06, "highest_plasma_frequency_eV": 0.31, "resistivity_times_mean_free_path_along_best_axis_1e-16_ohm_m2": 137, "resistivity_times_mean_free_path_along_worst_axis_1e-16_ohm_m2": null, "spin_polarisation_of_current_percent": 100}, "ground_state": {"method": "r²SCAN+U", "program": "dft", "energy_above_hull_meV_per_atom": 23, "magnetic_order": "ferromagnetic", "kind_of_order_is_decided_in_this_method": false}, "notes_on_the_results": {"notes": ["The plasma frequency is 0.31 eV in the ab plane and 0.06 along c, with a root mean square of 0.26.", "The resistivity times λ is 137 × 10⁻¹⁶ Ω m² in the ab plane and 2600 along c, with a harmonic mean of 200. A product of over 999 isn't given as a value, since it is only rough, and the k-mesh's noise can make it far too low.", "The mean plasma frequency is 0.26 eV for the majority spin and 0.00 eV for the minority spin, which add in squares. In these sums the two spins have 0.69 and 0.00 states per eV and atom. With one relaxation time, the current's spin polarisation is 100%, in favour of the majority spin.", "A plasma frequency under 0.2 eV may be mostly the k-mesh's noise.", "The remaining notes are on the crystal's structure and ground state.", "The magnetic order is undecided, since the lowest states are too close to rank with confidence.", "The ground state's Fermi level lies less than 0.1 eV above a gap of about 2.3 eV, with 1 electron between them for every 16 atoms, and about 0.1 eV below a gap of about 0.7 eV, with 2 holes between them for every 16 atoms.", "The crystal comes out as a metal with its U, which suits insulators: a U favours moments, and an order of charges or orbitals that would open a gap can be missed."]}, "run_times": {"this_property": ["r²SCAN+U single point with band energies, 5 runs (16 atoms, 1,024 k-points, spin-polarised): from 1.8 min (bands at 40 k-points) to 3.5 min (bands at 231 k-points) on 16 vCPUs (Intel Xeon), summing to 14 min.", "BoltzTraP2, band interpolation and Boltzmann transport, 3 runs (16 atoms, 3 bands): from 3 s (40 irreducible k-points) to 3 s (231 irreducible k-points) on 4 vCPUs (AMD EPYC), summing to 9 s.", "Together these used 3.8 vCPU-hours."]}}